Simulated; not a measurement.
{"formula": "LaIn3Se6", "space_group": "P2_1/m", "property": "Bader charges", "method": {"name": "r²SCAN+rVV10, with Bader's analysis of the density", "program": "our DFT code", "known_error": "In our tests on over 100 crystals, our DFT code's and VASP's mean charges of an element differed by 0.01 e in the median, and by about 0.3 e at most, in perchlorates, where our DFT code's match a calculation with all the electrons."}, "notes": ["Sites are numbered by element in the order of the structure's list, and are given only where an element's atoms differ by 0.05 e or more.", "A Bader charge is not an oxidation state: in a salt it's usually smaller, and in an alloy it also counts how the atoms share the space.", "Our own script averages the atoms' charges, and gives any maximum of the density on a bond between two like atoms of a non-metal or metalloid to those atoms."], "caution": "The crystal's structure or ground state is in some doubt; see the notes after the results.", "values": {"mean_charges_e": {"La": 1.82, "In": 1.24, "Se": -0.92}, "charges_of_unlike_sites_e": {"Se1": -0.75, "Se2": -0.86, "Se3": -0.84, "Se4": -1.01, "Se5": -1.02, "Se6": -1.08}, "mean_basin_volumes_Å3": {"La": 21.1, "In": 17.4, "Se": 30.4}}, "structure": {"cell": {"a": 11.528, "b": 4.077, "c": 11.838, "beta": 113.28}, "sites": [["La", "2e", 0.2107, 0.25, 0.0582], ["In", "2e", 0.3319, 0.25, 0.4503], ["In", "2e", 0.6019, 0.25, 0.1712], ["In", "2e", 0.9771, 0.25, 0.704], ["Se", "2e", 0.1024, 0.25, 0.4552], ["Se", "2e", 0.2362, 0.25, 0.7928], ["Se", "2e", 0.5569, 0.25, 0.3909], ["Se", "2e", 0.5812, 0.25, 0.926], ["Se", "2e", 0.754, 0.25, 0.7324], ["Se", "2e", 0.9656, 0.25, 0.1065]], "relaxed_in": "r²SCAN+rVV10", "starting_structure": "a calculated one from the Alexandria database"}, "ground_state": {"method": "r²SCAN+rVV10", "program": "our DFT code", "energy_above_hull_meV_per_atom": 24, "magnetic_order": "none"}, "notes_on_the_results": {"notes": ["The remaining notes are on the crystal's structure and ground state.", "At its size, the gap in r²SCAN+rVV10 is typically 20 to 40% too narrow, by our tests, and can be under half the real one."]}, "run_times": {"this_property": ["Our DFT code, r²SCAN+rVV10 single point with Bader charges (20 atoms, 84 k-points): 24 s on 16 vCPUs (AMD EPYC)."]}}